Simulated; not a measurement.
{"formula": "Y3Al", "space_group": "Pm-3m", "property": "core-level shift in X-ray photoemission", "of": {"line": "Y 3d", "reference": "yttrium, in space group 194"}, "method": {"name": "r²SCAN without spin–orbit coupling, with a core electron lifted to the Fermi level on one atom in a supercell of 32 atoms, and the valence electrons relaxed (ΔSCF). Our own script subtracts the reference crystal's result", "program": "VASP 6.6.1", "known_error": "Our only tests on magnets were ten lines of Fe, Co, Ni, NiO, Co₃Sn₂S₂, CuBi₂O₄ and VN (to which r²SCAN gives moments), of which divalent Cu's lay 1.5 eV below the measured one, and the others from 0.7 below to 0.4 above, while in ionic oxides without moments most lines were about 1 eV too high."}, "notes": ["A positive shift is a higher binding energy than the reference's. The initial-state part is from the level's depth in the ground state, and the screening part is positive where the hole is screened less well than in the reference. Satellites, vibrations and surfaces are left out.", "The level's depth is from the crystal's own cell, and the screening part from two runs of the supercell with the same settings, with the hole and without. There the hole's atom is a species of its own, and the others may have softer PAW files.", "The reference was calculated at its measured structure.", "The remaining notes are on the crystal's structure and ground state.", "A real form can lie above another if it is made at high pressure or temperature. DFT can also misrank two forms, as r²SCAN puts rutile above anatase, and hcp Co above bcc."], "caution": "The crystal's structure or ground state is in some doubt; see the notes after the results.", "structure": {"cell": {"a": 4.794}, "sites": [["Y", "3c", 0, 0.5, 0.5], ["Al", "1a", 0, 0, 0]], "relaxed_in": "r²SCAN", "starting_structure": "a calculated one from the Materials Project"}, "values": {"binding_energy_from_the_fermi_level_eV": 155.56, "binding_energy_shift_eV": -0.24, "initial_state_part_eV": -0.13, "screening_part_eV": -0.11, "counted_from": "the Fermi level", "reference_counted_from": "the Fermi level"}, "ground_state": {"method": "r²SCAN", "program": "our DFT code", "energy_above_hull_meV_per_atom": 64, "magnetic_order": "ferromagnetic"}, "notes_on_the_results": {"notes": ["The spins were started in the crystal's ferromagnetic order. The reference, yttrium, is calculated with no moments allowed, so any shift includes what the moments themselves do. The calculated moment on Y, if it is real, would split the line into a multiplet. That is left out, since the level is averaged over both spins, so a spectrum's tallest peak may lie elsewhere. The hole changes its atom's valence moment from 0.4 to 1.1 μB. A real line then has satellites, and this is the energy of its best screened part.", "The remaining notes are on the crystal's structure and ground state.", "Another structure of this formula, one from Alexandria in space group Immm, lies 30 meV per atom below the crystal.", "DFT often gives a metal weak moments that the real one lacks, so this one's may not be real."]}, "run_times": {"this_property": ["VASP, r²SCAN ground state with its core levels, 2 runs: 54 s (2 atoms, 3,888 k-points) and 2.4 min (4 atoms, 2,048 k-points, spin-polarised) on 16 vCPUs.", "VASP, r²SCAN ΔSCF core-level binding energy from a ground state and a core-hole run, 2 runs: 9.4 min (36 atoms, 3×3×3 k-mesh) and 21 min (32 atoms, 32 k-points, spin-polarised) on 16 vCPUs (AMD EPYC).", "Together these used 9.0 vCPU-hours.", "Its runs, timed or not, include those on its reference."]}}